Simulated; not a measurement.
{"formula": "Mg8AuGa2", "space_group": "Immm", "property": "Bader charges", "method": {"name": "r²SCAN, with Bader's analysis of the density", "program": "our DFT code", "known_error": "In our tests on over 100 crystals, our DFT code's and VASP's mean charges of an element differed by 0.01 e in the median, and by about 0.3 e at most, in perchlorates, where our DFT code's match a calculation with all the electrons."}, "notes": ["Sites are numbered by element in the order of the structure's list, and are given only where an element's atoms differ by 0.05 e or more.", "A Bader charge is not an oxidation state: in a salt it's usually smaller, and in an alloy it also counts how the atoms share the space.", "Our own script averages the atoms' charges, and gives any maximum of the density on a bond between two like atoms of a non-metal or metalloid to those atoms.", "Electrons between the atoms, as in an electride, count as an atom's unless the density has a maximum there.", "The values leave out spin–orbit coupling."], "structure": {"cell": {"a": 4.575, "b": 6.964, "c": 13.65}, "sites": [["Mg", "4g", 0, 0.2776, 0], ["Mg", "4i", 0, 0, 0.1624], ["Mg", "8l", 0, 0.2299, 0.3485], ["Au", "2b", 0, 0.5, 0.5], ["Ga", "4j", 0.5, 0, 0.3193]], "relaxed_in": "r²SCAN", "starting_structure": "a calculated one from the Alexandria database"}, "values": {"mean_charges_e": {"Mg": 1.43, "Au": -4.51, "Ga": -3.48}, "charges_of_unlike_sites_e": {"Mg1": 1.44, "Mg2": 1.35, "Mg3": 1.47}, "mean_basin_volumes_Å3": {"Mg": 7.8, "Au": 56.8, "Ga": 49.2}}, "ground_state": {"method": "r²SCAN", "program": "our DFT code", "energy_above_hull_meV_per_atom": 43, "magnetic_order": "none"}, "run_times": {"this_property": ["Our DFT code, r²SCAN single point with Bader charges (11 atoms, 432 k-points): 47 s on 4 vCPUs (Intel Xeon)."]}}